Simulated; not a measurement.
{"formula": "MnVSe4", "space_group": "C2/m", "property": "magnetocrystalline anisotropy and orbital moments", "method": {"name": "r²SCAN with spin–orbit coupling, in the projected form, by second variation, summed by tetrahedra, without the spins' canting", "program": "dft", "known_error": "On 20 ferromagnetic metals in our tests, given their measured structures and orders, it had the measured easy direction for 16 and the anisotropy constant within a factor of two for 10, but another order can reverse its sign. r²SCAN has no unique form for spins that can tilt. On 60 random magnets with small cells, in the DFT code but with smearing, older PAW data and coarser k-meshes, the spin–orbit part in its multicollinear form, which we trust less, differed from the projected form's by a median of 21%, and had the other sign for 6."}, "notes": ["The anisotropy field is 2K/M, the magnetic hardness is √(K/μ₀M²), and the bound on the energy product is for a coercivity as large as that field.", "The anisotropy is for 0 K, and includes the dipolar energy. We haven't tested the orbital moments against measurements.", "An element's sites are numbered as they come in the structure.", "The remaining notes are on the crystal's structure and ground state.", "Without a U, r²SCAN+rVV10 can turn an insulating sulfide or selenide with moments into a metal, as r²SCAN did GaV₄S₈ in our tests, though most such metals had no gap in HSE06 either.", "r²SCAN+rVV10 can give a metal moments that are too large, or that the real one lacks, and can choose the wrong order."], "values": {"anisotropy_constant_MJ_per_m3": 0.38, "anisotropy_energy_meV_per_magnetic_atom": 0.15, "easy_axis": "[0.19 0 1]", "hard_axis": "[1 0 0.18]", "direction_is_clear_of_the_k_point_error": true, "anisotropy_field_T": 2.5, "magnetic_hardness_parameter": 1.79, "bound_on_the_energy_product_kJ_per_m3": 30, "spin_magnetisation_T": 0.39, "orbital_moments_μB": {"spins along [0.19 0 1]": {"Mn": 0.027, "V": -0.029, "Se1": 0.008, "Se2": 0.011}, "spins along b": {"Mn": 0.03, "V": -0.023, "Se1": 0.013, "Se2": 0.009}}}, "structure": {"cell": {"a": 13.204, "b": 3.461, "c": 6.166, "beta": 118.14}, "sites": [["Mn", "2a", 0, 0, 0], ["V", "2d", 0, 0.5, 0.5], ["Se", "4i", 0.1247, 0, 0.455], ["Se", "4i", 0.376, 0, 0.04]], "relaxed_in": "r²SCAN+rVV10", "starting_structure": "a calculated one from the Alexandria database"}, "ground_state": {"method": "r²SCAN+rVV10", "program": "dft", "energy_above_hull_meV_per_atom": 6, "magnetic_order": "ferromagnetic"}, "notes_on_the_results": {"notes": ["Spin–orbit coupling is added to the collinear state by second variation. In r²SCAN the spin moments within atomic spheres are Mn 3.29, V 1.42, Se1 −0.18, Se2 −0.16 μB. The magnetic atoms are taken to be those of Mn and V.", "The easiest direction is [0.19 0 1]. Spins along b cost 0.149 meV per magnetic atom more, and along [1 0 0.18], the hardest, 0.369. The barrier between the first two is K = 0.384 MJ/m³, to within about 0.077 from the k-points and how they are summed.", "In meV per magnetic atom, the energy along b less that along [0.19 0 1] is made of +0.148 from spin–orbit coupling in second variation with smearing, +0.013 from removing the smearing and −0.011 from the dipolar fields between the atoms (without a sample's shape). Half the change in each element's spin–orbit energy is Mn +0.012, V +0.024, Se +0.096. That splits what two elements cause together equally between them, and would add up to the first part if second order were exact.", "Orbital moments are means over a site's atoms, projected on orthogonalised (Löwdin) atomic orbitals, in second variation, and positive where parallel to the atom's spin.", "The dipolar part is summed over the spin density of the run without spin–orbit coupling. It leaves out each atom's field on itself, taking an atom to be all the points that lie nearest to it.", "In its projected form, r²SCAN sees the spin density only along the direction that is being tested, so a tilt of the spins away from that direction has no exchange field. Symmetry lets the spins cant when they lie along some of these directions. The projected form leaves out the energy of that canting, which can exceed the whole anisotropy, and reverse its sign.", "The finest k-mesh has 10,368 points. The directions' energies are summed on it by tetrahedra, which have no smearing but converge more slowly with the k-mesh. The density, the spin and orbital moments and the elements' shares have a Gaussian smearing of 0.1 eV. The PAW data and the cutoff, of 528 eV, are the defaults of the DFT code."]}, "run_times": {"this_property": ["r²SCAN single point (6 atoms, 384 k-points, spin-polarised): 25 s on 4 vCPUs (Intel Xeon).", "NumPy and SciPy, dipolar sum over the spin density: 3 s on 4 vCPUs (Intel Xeon).", "r²SCAN single point with force-theorem magnetic anisotropy, continued from the converged state, 3 runs (6 atoms, 384 k-points, spin-polarised): from 61 s to 8.0 min (10,368-point k-mesh for the non-self-consistent bands) on 4 vCPUs (Intel Xeon), summing to 13 min.", "Together these used 54 vCPU-minutes."]}}